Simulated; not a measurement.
{"formula": "BaPr2MnS5", "space_group": "I4/mcm", "property": "relaxed structure and formation energy", "method": {"name": "r²SCAN", "program": "our DFT code", "known_error": "On compounds of trivalent lanthanides with 4f in the core in our tests, it missed measured volumes by 1.5% and five formation enthalpies by 0.1 eV per atom on average. Its competing phases and elements may have used any of our builds. Put on one zero, their energies agreed within 0.13 meV per atom in nine of ten, but about one magnetic run in fifty ended in another state."}, "notes": ["A learned potential took the relaxation's first steps, and DFT finished it. No distortion of lower symmetry was looked for, except any that an order of spins or orbitals brings, so the crystal may be unstable against one.", "The hull is built from a list of measured and predicted phases of these elements, in the same method. Most of those were relaxed by a learned potential and then loosely by DFT, which in a few left the potential's cell as it was.", "A label such as S1 counts that element's sites, in the structure's order.", "Our list of phases has no other structure of this formula, so none was compared.", "Pr is calculated as trivalent, with its 4f electrons held in the core, so their moment and levels are left out. Its PAW file is pslibrary's, regenerated with an added f projector that was set by agreement with VASP.", "Holding 4f in the core leaves false steps in formation energy from one lanthanide to the next. The energy above the hull mostly cancels these steps. A frozen 4f shell overstates the lanthanides' contraction. In our r²SCAN tests against measured cells, insulators' volumes were typically 2% too large with Pr or Nd and 1 to 2% too small with Dy to Tm, against 0.5% too large with Y, La or Lu.", "r²SCAN can choose the wrong magnetic order, or give one to a crystal that really has none."], "caution": "Some of these results are doubtful; see the notes after them.", "structure": {"cell": {"a": 7.963, "c": 13.801}, "sites": [["Ba", "4a", 0, 0, 0.25], ["Pr", "8h", 0.1618, 0.6618, 0], ["Mn", "4b", 0, 0.5, 0.25], ["S", "4c", 0, 0, 0], ["S", "16l", 0.1508, 0.6508, 0.3659]], "relaxed_in": "r²SCAN", "before_relaxation": {"source": "a measured one from the Crystallography Open Database", "space_group": "I4/mcm", "cell": {"a": 7.887, "c": 13.8}, "sites": [["Ba", "4a", 0, 0, 0.25], ["Pr", "8h", 0.162, 0.662, 0], ["Mn", "4b", 0, 0.5, 0.25], ["S", "4c", 0, 0, 0], ["S", "16l", 0.1516, 0.6516, 0.367]]}}, "values": {"formation_energy_eV_per_atom": -2.131, "energy_above_hull_meV_per_atom": 0, "band_gap_eV": 1.41, "gap_is_direct": false, "least_direct_gap_eV": 1.61, "density_g_per_cm3": 4.82, "volume_Å3_per_atom": 24.31, "magnetic_order_without_4f_moments": "antiferromagnetic", "kind_of_order_is_decided_in_this_method": true, "net_moment_without_4f_moments_μB_per_formula_unit": 0.0, "dimensions_of_bonding": 3, "is_polar": false, "nearest_neighbours_Å": {"Mn–S": 2.33, "Pr–S": 2.81, "Ba–S": 3.42}, "neighbours": {"Ba": "10 S (8 at 3.42 and 2 at 3.45 Å)", "Pr": "8 S (2 at 2.81, 2 at 2.99 and 4 at 3.10 Å) and 1 Pr at 3.64 Å", "Mn": "4 S at 2.33 Å [MnS₄ tetrahedron, angles 93 to 118°]", "S1": "4 Pr at 2.99 Å and 2 Ba at 3.45 Å", "S2": "1 Mn at 2.33 Å, 3 Pr (1 at 2.81 and 2 at 3.10 Å) and 2 Ba at 3.42 Å"}, "shortest_distances_of_other_pairs_Å": {"Pr–Mn": 3.9, "Ba–Mn": 3.98}, "lowest_mixture_of_other_formulas": [{"formula": "BaPr2S4", "space_group": "Pnma", "share_of_atoms": 0.778, "formation_energy_eV_per_atom": -2.417, "structure_is_by_analogy": true}, {"formula": "MnS", "space_group": "F-43m", "share_of_atoms": 0.222, "formation_energy_eV_per_atom": -1.12, "structure_is_from": "the Materials Project"}], "energy_above_that_mixture_meV_per_atom": -2}, "measured": ["Measured at an unlisted temperature: a = 7.887 Å and c = 13.800 Å (Wakeshima and Hinatsu, Journal of Solid State Chemistry 153, 330, 2000; COD 1522132). The relaxed volume is 1.9% larger. In the measured cell, the relaxed fractional coordinates put every atom within 0.02 Å of its measured place.", "The measured magnetic order of its Mn atoms is antiferromagnetic, down to 2 K, by magnetic susceptibility and specific heat, on a polycrystal (Hinatsu and Wakeshima, Journal of Solid State Chemistry, 2000).", "The measured Néel temperature of its Mn atoms is 64.5 K, by magnetic susceptibility and specific heat, on a polycrystal (Hinatsu and Wakeshima, Journal of Solid State Chemistry, 2000).", "A real order can be non-collinear, or repeat over a longer distance than any of the few arrangements that are calculated.", "Measured: volume 23.84 Å³/atom (diffraction)."], "notes_on_the_results": {"notes": ["Through its 10 S, Ba shares faces with 8 Pr, edges with 4 Ba and 4 Mn, and corners with 2 Ba and 8 Pr. Through its 8 S, Pr shares faces with 4 Ba and 5 Pr, edges with 2 Mn, and corners with 4 Ba, 2 Pr and 2 Mn. Through its 4 S, Mn shares edges with 4 Ba and 4 Pr, and corners with 4 Pr.", "The formation energy is relative to bcc Ba, double hcp Pr, antiferromagnetic δ-Mn (lower in r²SCAN than its usual form) and orthorhombic S₈.", "The MnS in the mixture lies 45 meV per atom below its usual form, which is in space group Fm-3m (COD 9008675).", "The relaxed crystal is itself among the listed phases, one from the Materials Project, and the Materials Project or the COD lists a sample in its space group.", "The band gap is indirect, from a point near k = (0.24, 0.24, 0) to the zone-boundary point k = (0, 0, 1). The least direct gap lies at the zone-boundary point k = (0, 0, 1). Here k is in the reciprocal axes of the conventional cell.", "Without a U, the gap in r²SCAN of a compound with moments on an open d shell can be several times too narrow."]}, "run_times": {"relaxation_and_ground_state": ["Our DFT code, r²SCAN single point, 5 runs (18 atoms, spin-polarised): from 11 s (3×3×3 k-mesh, light settings) to 20 s (32 k-points, light settings) on 4 vCPUs (AMD EPYC), summing to 81 s.", "Our DFT code, r²SCAN single point, 7 runs (spin-polarised): from 12 s to 19 s (both of those: 36 atoms, 16 k-points, light settings) on 16 vCPUs (AMD EPYC), summing to 1.8 min.", "Our DFT code, r²SCAN relaxation (18 atoms, 3×3×3 k-mesh, spin-polarised, 6 steps): 14 s on 16 vCPUs (AMD EPYC).", "Our DFT code, r²SCAN single point with band energies, 3 runs (18 atoms, 5×5×5 k-mesh, spin-polarised): from 30 s (bands at 5 k-points) to 38 s (bands at 16 k-points) on 16 vCPUs (AMD EPYC), summing to 1.8 min.", "Together these used 67 vCPU-minutes."]}}